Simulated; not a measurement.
{"property": "binding of a point defect to a dislocation", "host": "AlN", "host_structure": "wurtzite", "dislocation": "threading screw (c-type) dislocation", "burgers_vector": "[0001], 4.98 Å long", "line": "[0001]", "form": "a bonding from a further search", "defect": "Y in place of Al", "series": ["Substitutes for Al, and its vacancy, at the threading screw (c-type) dislocation in AlN, by defect", "Y in place of Al at the dislocations of AlN, by dislocation"], "definition": "The defect's energy in the perfect crystal less that at its best place found at the core, each over the same cell without it, so that a positive value means attraction. The defect is defined by the atoms added and removed, and may take any shape. The main value has the Fermi level at the middle of each method's own gap, and on each side the charge that HSE06 makes stable there, among those found. The cores' own bands keep their filling.", "cell": "A periodic cell of 672 atoms, 10.0 Å long along the line, has two straight dislocations of opposite sign. Each lies 19 Å from the nearest other, and the cell was strained to cancel its mean stress, except along the line. One dislocation takes the defect.", "method": "Plane-wave PAW DFT in our DFT code, at 0 K, with no vibrations or spin–orbit coupling. Every run has a cutoff of 330 eV (the middle of its fade, and below the program's default for many elements) and Gaussian smearing of 0.01 eV. r²SCAN relaxed the structures, at its own lattice. The values in HSE06 and a dielectric-dependent r²SCAN hybrid (23.6% exact exchange, which is 1/ε∞ in r²SCAN) are single points on those. Each supercell's energy follows our DFT code's search for lower electronic states, magnetic ones included. The reference is a perfect supercell of 672 atoms with the same length along the line. Forces are under 0.02 eV/Å, at the k-point (¼, ¼, ¼). Charged cells have Kumagai and Oba's correction, with r²SCAN's static permittivity (a mean of 8.2), and the two cells are aligned by the potential at the atoms farthest from the cores. A charge counts only where our own test finds its carriers bound to the defect, and not spread through the cell or along a core. A carrier that only a hybrid's own relaxation would trap is missed.", "search": "At the core the learned potential PET-MAD made 62 relaxations, from unlike sites and from random leaps. At each charge of the main search another learned potential relaxed 42 starts. DFT relaxed 12 structures: the lowest of those and some sites picked for their strain or bonding, and at other charges its own lowest and some with a bond opened. The perfect crystal was searched likewise, with 4 in DFT.", "known_errors": "This kind of calculation missed its small check against measurements. In Si, r²SCAN binds neutral O 44% and neutral B 90% more strongly than measured, and neutral Au 53% more weakly, though measurements average over sites. A weaker check of sites, mostly against images of nitride alloys, passed with 9 of 10: in eight cases in GaN, AlN and diamond (four from one experiment) r²SCAN puts the solute on the observed side of the core, as its size alone would, and in GaN it picks the dislocation that gathers more Al, but not the one that gathers more Mg. Binding energies in other hosts, and the charge levels, are unchecked. In 15 repeats, a cell with 1.8 times the atoms changed r²SCAN's binding by 0.025 eV (3%) on average, and by up to 0.08 eV (20%) for a charged dopant in GaAs. In 5, a longer line changed it by 0.016 eV (1%) on average. In 29 random cases, two searches from different seeds, one twice as wide and neither with exchanges of atoms, gave main values within 0.05 eV in 25. For a vacancy and an interstitial in SiC they differed by 0.6 and 0.7 eV (19 and 66%). In 6 cases the energy at some charge differed by over 0.1 eV, so the other charges and the levels are less sure. On 67 bindings in 14 semiconductors, r²SCAN in VASP differed by 0.024 eV (2%) on average, and at most by 0.18 eV (43%), for Cu in InP. That leaves out five in which VASP ended in another spin state, and those in which it gave no value. In 58 tests of r²SCAN, PBEsol and RPBE on small cells, these settings gave forces within 0.5% of those at 600 eV with the default cores.", "charge": {"at_the_core": 0, "in_the_perfect_crystal": 0}, "binding_energy_eV": {"r²SCAN": 4.11, "HSE06": 4.06, "dielectric-dependent r²SCAN hybrid": 4.22}, "agreement": "All find attraction. They span 0.16 eV, or 4% of their mean size.", "second_code": {"about": "r²SCAN single points on the same structures and k-points, in VASP at 520 eV with its own PAW files and from the same starting moments, with the charge 0 on both sides.", "binding_eV": {"VASP": 4.14, "our DFT code": 4.11}}, "by_charge": {"+2": {"r²SCAN at the core": "6 N + 1 Al at 2.30–2.83 Å, 0.0 μB, but not stable while the clean core is neutral, so the core itself may hold these carriers", "r²SCAN in the perfect crystal": "leaves holes in a band"}, "+1": {"r²SCAN at the core": "6 N at 2.33–2.89 Å, 1.0 μB, but not stable while the clean core is neutral, so the core itself may hold these carriers", "r²SCAN in the perfect crystal": "leaves holes in a band"}, "0": {"r²SCAN at the core": "5 N at 2.34–2.46 Å, 0.0 μB", "r²SCAN in the perfect crystal": "4 N at 2.16–2.21 Å, 0.0 μB", "binding_eV": {"r²SCAN": 4.11, "HSE06": 4.06}}, "−1": {"r²SCAN at the core": "6 N at 2.36–2.84 Å, 1.0 μB", "r²SCAN in the perfect crystal": "not calculated"}, "−2": {"r²SCAN at the core": "6 N + 1 Al at 2.39–2.96 Å, 0.0 μB, but not stable while the clean core is neutral, so the core itself may hold these carriers", "r²SCAN in the perfect crystal": "leaves electrons in a band"}}, "charge_levels": {"about": "Transitions between the charges that count, in eV above the perfect crystal's valence edge, so with no shallow, hydrogen-like ones. HSE06 has only the charges that r²SCAN makes stable in or near its gap, at the core or in the crystal. The core's are given only within the window in which the clean core stays neutral, as judged by the clean array's bands and by opening or forming a bond to trap two carriers, with like trials of one. Here it's narrowed by a deeper trap, which separate runs found by relaxing a guest's charged form without the guest.", "r²SCAN": {"crystal's_gap": 4.91, "in_the_perfect_crystal": "none found", "window": [1.14, 3.24], "at_the_core": {"0/−1": 2.86}, "binding_eV_with_the_Fermi_level_at_the_window's_ends": [4.11, 4.49]}, "HSE06": {"crystal's_gap": 5.59, "in_the_perfect_crystal": "none found", "window": [1.78, 3.77], "at_the_core": {"0/−1": 3.48}, "binding_eV_with_the_Fermi_level_at_the_window's_ends": [4.06, 4.35]}}, "by_place": {"about": "r²SCAN's binding at each unlike place that it relaxed, with the charge 0 there and in the perfect crystal.", "columns": ["x from the core's middle (Å)", "y", "the clean site's volume (% over the crystal's)", "nearest atoms", "binding (eV)"], "rows": [[0.9, -1.6, 18.8, "5 N at 2.34–2.46 Å", 4.11], [0.6, 1.3, 1.6, "6 N at 2.23–2.68 Å", 1.57], [-0.2, -0.7, 11.7, "4 N + 1 Al at 2.19–2.67 Å", 1.39], [9.3, 9.9, 0.1, "4 N at 2.16–2.21 Å", 0.06, "between the dislocations"], [-1.9, 2.2, -10.1, "4 N at 2.12–2.16 Å", -1.2]]}, "structures_in_r²SCAN": {"about": "Of the main states. Atoms are given in Å from the guest, with z along the line, and at the core y normal to {1-100}. The crystal's nearest neighbours are 1.89 Å apart. A Löwdin charge depends on its basis, and suits only a comparison of the two places.", "clean_core": {"period_ang": 9.96, "in_9.96_ang_of_line": {"rings_of_3_4_5_or_7_atoms": {"4": 4}, "atoms_without_their_four_usual_neighbours": {"Al bonded to 3 N": 4, "N bonded to 3 Al": 4}}, "shortest_and_longest_bonds_ang": {"Al–N": [1.75, 2.12]}, "least_and_greatest_bond_angle_deg": [82, 162]}, "at_the_core": {"ang_from_the_core's_middle": 1.8, "clean_site's_Voronoi_volume_percent_over_the_crystal's": 18.8, "clean_site's_neighbours": {"N": 3}, "electron's_potential_energy_at_the_clean_site_over_the_far_atoms'_eV": -1.42, "nearest_atoms": "5 N at 2.34–2.46 Å", "ang_off_its_site": 0.51, "host_atoms_that_moved_over_0.3_bonds": 0, "Lowdin_charge_e": 1.22, "moment_added_to_the_cell_muB": 0.0, "atoms": ["Y 0.00 0.00 0.00", "N 0.65 -2.11 -0.76", "N 2.22 0.77 0.00", "N -1.31 0.66 -1.87", "N 0.77 -0.09 2.26", "N -2.36 -0.31 0.62", "Al 2.22 0.62 -1.90", "Al -2.71 -0.29 -1.26", "N -0.96 2.82 -0.37", "N 0.81 -0.38 -3.01", "Al -0.94 -2.99 -0.50", "Al 0.71 -2.00 2.38", "N -0.82 -2.90 1.42", "Al -0.29 0.97 3.22"]}, "in_the_perfect_crystal": {"nearest_atoms": "4 N at 2.16–2.21 Å", "ang_off_its_site": 0.07, "host_atoms_that_moved_over_0.3_bonds": 0, "Lowdin_charge_e": 1.02, "moment_added_to_the_cell_muB": 0.0, "relaxation_volume_from_the_cell's_pressure_ang3": 12.7, "atoms": ["Y 0.00 0.00 0.00", "N 1.80 -1.04 -0.61", "N -1.80 -1.04 -0.61", "N 0.00 2.08 -0.61", "N 0.00 0.00 2.21", "N 0.00 0.00 -2.92", "Al 1.62 -0.94 -2.46", "Al 0.00 1.87 -2.46", "Al -1.62 -0.94 -2.46", "Al 3.19 -0.02 0.07", "Al -1.58 2.77 0.07", "Al -3.19 -0.02 0.07", "Al 1.61 -2.75 0.07", "Al 1.58 2.77 0.07", "Al -1.61 -2.75 0.07", "Al 0.00 1.82 2.63", "Al 1.58 -0.91 2.63", "Al -1.58 -0.91 2.63"]}}, "run_times": ["r²SCAN relaxation of the host alone in the dipole's cell, with a search for lower electronic states, in our DFT code (672 atoms): 553 s on 16 vCPUs (AMD EPYC).", "a search of a defect's sites and shapes, with the learned potential PET-MAD, 2 runs (672 atoms): 284 to 470 s each on 16 vCPUs (AMD EPYC, Intel Xeon).", "r²SCAN relaxation of the defect in the dipole's cell, with a search for lower electronic states, in our DFT code, 12 runs (672 atoms): 26 to 215 s each on one H100.", "relaxations with a learned potential, and not DFT, 9 runs (672 atoms): 6 to 25 s each on one shared H100.", "r²SCAN relaxation of the host after the guest has left, in the dipole's cell, with a search for lower electronic states, in our DFT code, 2 runs (672 atoms): 29 to 140 s each on one H100.", "HSE06 single point of the defect in the dipole's cell, with a search for lower electronic states, in our DFT code, 5 runs (672 atoms): 40 to 51 s each on one H100.", "HSE06 single point of the host alone in the dipole's cell, with a search for lower electronic states, in our DFT code (672 atoms): 37 s on one H200.", "r²SCAN relaxation of carriers that the clean core traps, in the dipole's cell, with a search for lower electronic states, in our DFT code, 11 runs (672 atoms): 645 to 8,561 s each on 16 vCPUs (AMD EPYC, Intel Xeon).", "r²SCAN relaxation of the host after the guest has left, in the dipole's cell, with a search for lower electronic states, in our DFT code, 3 runs (672 atoms): 529 to 1,340 s each on 16 vCPUs (AMD EPYC, Intel Xeon).", "HSE06 single point of carriers that the clean core traps, in the dipole's cell, with a search for lower electronic states, in our DFT code, 4 runs (672 atoms): 1,423 to 1,816 s each on 32 vCPUs (AMD EPYC 9755, Intel Xeon).", "dielectric-dependent r²SCAN hybrid single point of the defect in the dipole's cell, with a search for lower electronic states, in our DFT code (672 atoms): 57 s on one H100.", "dielectric-dependent r²SCAN hybrid single point of the host alone in the dipole's cell, with a search for lower electronic states, in our DFT code (672 atoms): 53 s on one H200.", "r²SCAN relaxation of the host alone in the perfect supercell, with a search for lower electronic states, in our DFT code (672 atoms): 371 s on 16 vCPUs (AMD EPYC).", "r²SCAN relaxation of the defect in the perfect supercell, with a search for lower electronic states, in our DFT code, 4 runs (672 atoms): 28 to 145 s each on one H100.", "HSE06 single point of the defect in the perfect supercell, with a search for lower electronic states, in our DFT code (672 atoms): 44 s on one H100.", "HSE06 single point of the host alone in the perfect supercell, with a search for lower electronic states, in our DFT code (672 atoms): 45 s on one H200.", "dielectric-dependent r²SCAN hybrid single point of the defect in the perfect supercell, with a search for lower electronic states, in our DFT code (672 atoms): 53 s on one H100.", "dielectric-dependent r²SCAN hybrid single point of the host alone in the perfect supercell, with a search for lower electronic states, in our DFT code (672 atoms): 54 s on one H200."]}